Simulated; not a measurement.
{"formula": "Sr4PtZr3O12", "space_group": "P-1", "property": "band gap", "method": {"name": "HSE06, without phonons or spin–orbit coupling, but for the values that name the coupling", "program": "dft", "known_error": "We have no test on such crystals, and in our tests on nine compounds of Pd, Pt or Ir without moments, none an oxide, fluoride or chloride, HSE06 missed the measured gap by 0.3 eV on average, either way."}, "notes": ["If this gap lies between the filled and the empty d levels of Pt, excitations within that shell can absorb light far below it.", "The change that spin–orbit coupling makes to the gap is from HSE06 made self-consistent with it.", "Coordinates of k are in the reciprocal axes of the conventional cell."], "structure": {"cell": {"a": 5.745, "b": 5.752, "c": 8.155, "alpha": 90.06, "beta": 90.01, "gamma": 90.06}, "sites": [["Sr", "2i", 0.0016, 0.4746, 0.2431], ["Sr", "2i", 0.4957, 0.9778, 0.2435], ["Pt", "1a", 0, 0, 0], ["Zr", "1b", 0, 0, 0.5], ["Zr", "1e", 0.5, 0.5, 0], ["Zr", "1h", 0.5, 0.5, 0.5], ["O", "2i", 0.0609, 0.9885, 0.7547], ["O", "2i", 0.2017, 0.7021, 0.469], ["O", "2i", 0.2253, 0.7334, 0.0307], ["O", "2i", 0.2666, 0.2256, 0.0332], ["O", "2i", 0.2982, 0.2014, 0.4678], ["O", "2i", 0.437, 0.4852, 0.7509]], "relaxed_in": "r²SCAN", "starting_structure": "a guess, made by putting other elements into another crystal's structure, and relaxing or resizing it with learned potentials"}, "values": {"band_gap_eV": 3.41, "gap_type": "indirect", "valence_top_at": "zone-boundary point k = (0.5, −0.5, 0.5)", "conduction_bottom_at": "Γ", "least_direct_gap_eV": 3.55, "least_direct_gap_at": "zone-boundary point k = (0.5, −0.5, 0)", "band_gap_with_spin_orbit_eV": 3.36, "least_direct_gap_with_spin_orbit_eV": 3.55}, "ground_state": {"method": "r²SCAN", "program": "dft", "energy_above_hull_meV_per_atom": 0, "band_gap_eV": 2.12, "band_gap_with_spin_orbit_eV": 2.05, "magnetic_order": "none"}, "run_times": {"this_property": ["HSE06 single point with band energies, 2 runs (20 atoms): 23 s (18 k-points, bands at 2 k-points) and 55 s (32 k-points, bands at 1 k-point) on 16 vCPUs (AMD EPYC).", "HSE06+SOC single point with band energies (20 atoms, 18 k-points, bands at 2 k-points): 2.1 min on 32 vCPUs (AMD EPYC).", "Together these used 88 vCPU-minutes."]}}